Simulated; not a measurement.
{"formula": "La2YPd4Ge3", "space_group": "P-4m2", "property": "orbital make-up of the electronic states", "method": {"name": "r²SCAN, with Löwdin's projections of the states", "program": "our DFT code", "known_error": "In our tests on 61 crystals, our DFT code and VASP agreed within 0.05 eV on a centre and 1 point on a share nine times in ten, but another choice of orbitals often changes a share by 10 to 60% of itself, and typically moves a centre by 0.1 eV, or by 0.3 for an early metal's d and 0.7 for a metal's p."}, "notes": ["Our DFT code projects the states on free atoms' orbitals, made orthogonal by Löwdin's method, and our own script averages over energy, so counts and shares are approximate.", "A shell's centre is the mean energy of the middle 80% of its filled states, over all its element's atoms, and its marks are the means around their 10% and 90% points. Its count includes its share of the bonds, so a formally empty shell has one too.", "Energies are from the Fermi level, and states are counted down to −12 eV, or −17 for La 5d, Y 4d, Ge 4s and Ge 4p. A shell may have gaps between its marks, so its centre is a mean and needn't be a level. Weight in a distant band can pull a mark far out, and the centre too.", "Densities of states are of both spins, and are converged to about 5%, except beside narrow peaks and in dips. Those at the Fermi level are averaged over about 0.1 eV, so beside a steep edge they take in its tail.", "The rest of the states lies in shells that aren't named, such as most elements' outer s, or in no orbital, as between the atoms. Most metals' empty p shells aren't projected on, so their neighbours' counts and shares take in part of that weight.", "The d shells of La and Y are wide enough to take in part of the neighbours' states, so their weight in the filled states and at the Fermi level can be too high.", "The f shell of La is empty in the free atom, so its count is mixed in from other states, and its weight in the filled states and at the Fermi level depends much on the projection."], "structure": {"cell": {"a": 4.304, "c": 11.281}, "sites": [["La", "2g", 0, 0.5, 0.276], ["Y", "1a", 0, 0, 0], ["Pd", "1c", 0.5, 0.5, 0.5], ["Pd", "1d", 0, 0, 0.5], ["Pd", "2g", 0, 0.5, 0.8419], ["Ge", "1b", 0.5, 0.5, 0], ["Ge", "2g", 0, 0.5, 0.6209]], "relaxed_in": "r²SCAN", "starting_structure": "a calculated one from the Alexandria database"}, "values": {"filled_shells": {"La 5d": {"electrons_per_atom": 2.0, "centre_eV": -2.33, "lower_mark_eV": -6.6, "upper_mark_eV": -0.3}, "La 4f": {"electrons_per_atom": 0.2, "centre_eV": -1.94, "lower_mark_eV": -4.6, "upper_mark_eV": -0.2}, "Y 4d": {"electrons_per_atom": 2.0, "centre_eV": -2.49, "lower_mark_eV": -6.2, "upper_mark_eV": -0.3}, "Pd 4d": {"electrons_per_atom": 9.2, "centre_eV": -3.52, "lower_mark_eV": -4.7, "upper_mark_eV": -2.1}, "Ge 4s": {"electrons_per_atom": 1.4, "centre_eV": -8.82, "lower_mark_eV": -9.7, "upper_mark_eV": -3.9}, "Ge 4p": {"electrons_per_atom": 2.9, "centre_eV": -2.83, "lower_mark_eV": -5.0, "upper_mark_eV": -0.5}}, "states_at_the_fermi_level_per_eV_per_atom": 0.75, "mean_states_per_eV_per_atom_in_ranges_from_the_fermi_level": {"−1.5 to 0 eV": 0.56, "−0.3 to 0 eV": 0.61, "0 to 0.3 eV": 0.69, "0 to 1.5 eV": 0.55}, "shares_at_the_fermi_level_percent": {"Ge 4p": 29, "La 5d": 27, "Pd 4d": 20, "Y 4d": 11, "La 4f": 3, "Ge 4s": 2, "the rest": 9}, "states_at_the_fermi_level_per_eV_per_atom_of_its_element": {"La 5d": 1.01, "La 4f": 0.13, "Y 4d": 0.81, "Pd 4d": 0.36, "Ge 4s": 0.04, "Ge 4p": 0.71}}, "ground_state": {"method": "r²SCAN", "program": "our DFT code", "energy_above_hull_meV_per_atom": 85, "magnetic_order": "none"}, "notes_on_the_results": {"notes": ["Within 1.5 eV of the Fermi level the density of states, per eV and atom and averaged over about 0.1 eV, is highest (0.78) at +0.05 eV. It stays above half of that from −1.28 to +0.38 eV. Within 1.5 eV of the Fermi level it is lowest (0.31) at −1.40 eV."]}, "run_times": {"this_property": ["Our DFT code, r²SCAN single point with density of states (10 atoms, 256 k-points, 1,350-point k-mesh for the density of states): 56 s on 16 vCPUs (Intel Xeon)."]}}